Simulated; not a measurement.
{"formula": "TiC", "space_group": "Fm-3m", "property": "the elastic constants, and the bulk, shear and Young's moduli", "method": {"name": "small strains, starting from the crystal as relaxed in AM05", "program": "VASP 6.6.1", "run_in": "AM05", "as_run": ["VASP strained the relaxed crystal, in AM05."], "in_general": "The cell is strained slightly along each independent direction, its atoms are relaxed, and the elastic constants are read from the stresses, in the ground state's own method and magnetic order. The moduli are Hill's means for a dense polycrystal at 0 K. They say how a perfect crystal gives at first, and nothing of when it yields or breaks. Our DFT code, VASP or ABINIT gives the forces and stresses, and our own scripts fit the constants to them. Outside our DFT code they also relax the atoms, and they correct VASP's stress for its cutoff."}, "notes": ["VASP strained the relaxed crystal, in AM05."], "values": {"bulk_modulus_in_GPa": 269, "shear_modulus_in_GPa": 190, "Young's_modulus_in_GPa": 462}, "structure": {"cell": {"a": 4.288}, "sites": [["Ti", "4a", 0, 0, 0], ["C", "4b", 0.5, 0.5, 0.5]], "relaxed_in": "AM05", "starting_structure": "a measured one from the Crystallography Open Database"}, "notes_on_the_results": {"notes": ["Elastic constants in GPa (atoms relaxed under strains of about 2%): C₁₁ = 562, C₁₂ = 122, C₄₄ = 173.", "A polycrystal, by Hill's mean: bulk modulus 269 GPa, shear modulus 190 GPa, Young's modulus 462 GPa, Poisson's ratio 0.21."]}, "run_times": {"this_calculation": ["The learned potential PET-OMat, finite-difference Hessian to precondition DFT's relaxation, 2 runs (2 atoms): 1 s each on 4 vCPUs (AMD EPYC).", "VASP, AM05 relaxation in a fixed cell for the elastic constants, 2 runs (2 atoms, 27×27×27 k-mesh, 1 step): 73 to 84 s each on 16 vCPUs (Intel Xeon).", "Together these used 42 vCPU-minutes."]}}